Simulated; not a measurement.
{"formula": "CaSn4Te5", "space_group": "Immm", "property": "spin–orbit splittings at the band edges", "method": {"name": "r²SCAN with spin–orbit coupling", "program": "dft", "known_error": "In our tests on 11 semiconductors with no atom heavier than tellurium, r²SCAN's split-off energies were typically 5% under the measured ones (in Carrier and Wei, arXiv:cond-mat/0403409), while its gaps are usually too narrow, and its spin splittings have had only one test against measurement (Sakano et al., arXiv:1205.3005)."}, "notes": ["The bands, and so the gap, were made self-consistent with spin–orbit coupling, with no atom moved.", "The crystal has an inversion, which with time reversal keeps every level twofold, so no band's spins are split.", "Coordinates of k are in the reciprocal axes of the conventional cell.", "The remaining notes are on the crystal's structure and ground state.", "The ground state's two gaps alone don't show whether spin–orbit coupling has inverted the bands.", "With spin–orbit coupling a gap in r²SCAN+rVV10 is usually too narrow, unless the bands are inverted, so it needn't be nearer the real one than the gap without."], "caution": "Some of these results are doubtful; see the notes after them.", "values": {"r²SCAN_gap_without_the_coupling_eV": 0.47, "r²SCAN_gap_with_the_coupling_eV": 0.26, "valence_top_at": "near k = (0, 0.45, 0)", "conduction_bottom_at": "near k = (0, 0.45, 0)", "valence_spin_splitting_meV": 0, "valence_spin_splitting_coefficient_α_eV_Å": 0, "conduction_spin_splitting_meV": 0, "conduction_spin_splitting_coefficient_α_eV_Å": 0}, "structure": {"cell": {"a": 4.485, "b": 6.333, "c": 22.481}, "sites": [["Ca", "2a", 0, 0, 0], ["Sn", "4i", 0, 0, 0.2009], ["Sn", "4i", 0, 0, 0.3999], ["Te", "2d", 0.5, 0, 0.5], ["Te", "4j", 0.5, 0, 0.1003], ["Te", "4j", 0.5, 0, 0.3005]], "relaxed_in": "r²SCAN+rVV10", "starting_structure": "a calculated one from the Alexandria database"}, "ground_state": {"method": "r²SCAN+rVV10", "program": "dft", "energy_above_hull_meV_per_atom": 19, "magnetic_order": "none"}, "notes_on_the_results": {"notes": ["In so narrow a gap the coupling may have inverted the bands, which this calculation doesn't check.", "Without the coupling, the conduction edge at the zone-boundary point k = (0.5, 0.5, 0) has three levels within 343 meV. With it, the second pair of levels there lies 205 meV higher than the first, and the third 397 meV higher. The closest fit to one threefold level has a split-off energy of 177 meV. That doesn't count as a value, since levels so far apart may be unrelated, and fit by chance.", "Without the coupling, the valence edge isn't a threefold level that lies clear of the other bands, so it gets no split-off energy.", "The remaining notes are on the crystal's structure and ground state.", "In r²SCAN+rVV10, a gap as narrow as this crystal's is often half the real one, or less."]}, "run_times": {"this_property": ["r²SCAN single point, 2 runs (10 atoms): 8 s (25 k-points) and 14 s (120 k-points) on 4 vCPUs (AMD EPYC).", "r²SCAN single point with band energies (10 atoms, 80 k-points, bands at 92 k-points): 14 s on 16 vCPUs (AMD EPYC).", "r²SCAN single point with band energies, 3 runs (10 atoms, 80 k-points): from 15 s (bands at 17 k-points) to 24 s (bands at 43 k-points) on 4 vCPUs (AMD EPYC), summing to 62 s.", "r²SCAN+SOC single point with band energies (10 atoms, 48 k-points, with a search for the band edges over many further k-points): 30 s on 16 vCPUs (AMD EPYC).", "Together these used 17 vCPU-minutes."]}}